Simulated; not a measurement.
{"formula": "Co5PdSe8", "space_group": "F-43m", "property": "plasma frequency and Fermi velocity", "method": {"name": "r²SCAN", "program": "The DFT code and BoltzTraP2 26.3.1", "known_error": "In our tests on 28 metals, its plasma frequencies missed the measured ones by 13% in the median and were mostly too high, most of all in the magnets Fe and FeSn, at 1.7 and 2.6 times the measured."}, "notes": ["BoltzTraP2 interpolated the bands from 220 irreducible k-points. The sums over the Fermi surface are at 300 K, without spin–orbit coupling. The plasma frequency is Drude's, unscreened. All electrons are taken to have one mean free path λ, which isn't calculated. Correlations that make electrons heavier are left out.", "These are the figures of the magnetic order that is given, and can change much with that order.", "The remaining notes are on the crystal's structure and ground state.", "Without a U, r²SCAN can turn an insulating sulfide or selenide with moments into a metal, as r²SCAN did GaV₄S₈ in our tests, though most such metals had no gap in HSE06 either.", "r²SCAN can give a metal moments that are too large, or that the real one lacks, and can choose the wrong order."], "values": {"plasma_frequency_eV": 1.67, "rms_fermi_velocity_1e5_m_per_s": 2.09, "resistivity_times_mean_free_path_1e-16_ohm_m2": 42.6, "spin_polarisation_of_current_percent": 48}, "structure": {"cell": {"a": 10.01}, "sites": [["Co", "4a", 0, 0, 0], ["Co", "16e", 0.6247, 0.6247, 0.6247], ["Pd", "4c", 0.25, 0.25, 0.25], ["Se", "16e", 0.39, 0.39, 0.39], ["Se", "16e", 0.8641, 0.8641, 0.8641]], "relaxed_in": "r²SCAN", "starting_structure": "a calculated one from the Alexandria database"}, "ground_state": {"method": "r²SCAN", "program": "dft", "energy_above_hull_meV_per_atom": 13, "magnetic_order": "ferromagnetic"}, "notes_on_the_results": {"notes": ["The mean plasma frequency is 1.44 eV for the majority spin and 0.85 eV for the minority spin, which add in squares. In these sums the two spins have 0.31 and 0.13 states per eV and atom, with root-mean-square velocities of 2.14 and 1.96 × 10⁵ m/s. With one relaxation time, the current's spin polarisation is 48%, in favour of the majority spin."]}, "run_times": {"this_property": ["r²SCAN single point with band energies, 7 runs (14 atoms, 432 k-points, spin-polarised): from 22 s (bands at 20 k-points) to 2.7 min (bands at 320 k-points) on 16 vCPUs (AMD EPYC), summing to 9.7 min.", "BoltzTraP2, band interpolation and Boltzmann transport, 4 runs (14 atoms, 12 bands): from 6 s (220 irreducible k-points) to 7 s (84 irreducible k-points) on 4 vCPUs (AMD EPYC), summing to 27 s.", "Together these used 2.6 vCPU-hours."]}}